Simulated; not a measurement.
{"formula": "La5Sb4As", "space_group": "I4/mmm", "property": "orbital make-up of the electronic states", "method": {"name": "r²SCAN+rVV10, with Löwdin's projections of the states", "program": "our DFT code", "known_error": "In our tests on 61 crystals, our DFT code and VASP agreed within 0.05 eV on a centre and 1 point on a share nine times in ten, but another choice of orbitals often changes a share by 10 to 60% of itself, and typically moves a centre by 0.1 eV, or by 0.3 for an early metal's d and 0.7 for a metal's p."}, "notes": ["Our DFT code projects the states on free atoms' orbitals, made orthogonal by Löwdin's method, and our own script averages over energy, so counts and shares are approximate.", "A shell's centre is the mean energy of the middle 80% of its filled states, over all its element's atoms, and its marks are the means around their 10% and 90% points. Its count includes its share of the bonds, so a formally empty shell has one too.", "Energies are from the Fermi level, and states are counted down to −12 eV, or −17 for La 5d, Sb 5s, Sb 5p, As 4s and As 4p. A shell may have gaps between its marks, so its centre is a mean and needn't be a level. Weight in a distant band can pull a mark far out, and the centre too.", "Densities of states are of both spins, and are converged to about 5%, except beside narrow peaks and in dips. Those at the Fermi level are averaged over about 0.1 eV, so beside a steep edge they take in its tail.", "The rest of the states lies in shells that aren't named, such as most elements' outer s, or in no orbital, as between the atoms. Most metals' empty p shells aren't projected on, so their neighbours' counts and shares take in part of that weight.", "The d shell of La is wide enough to take in part of the neighbours' states, so its weight in the filled states and at the Fermi level can be too high.", "The f shell of La is empty in the free atom, so its count is mixed in from other states, and its weight in the filled states and at the Fermi level depends much on the projection.", "These states are calculated without spin–orbit coupling, which would split Sb 5p."], "caution": "The crystal's structure or ground state is in some doubt; see the notes after the results.", "values": {"filled_shells": {"La 5d": {"electrons_per_atom": 1.9, "centre_eV": null, "lower_mark_eV": null, "upper_mark_eV": -0.9}, "La 4f": {"electrons_per_atom": 0.2, "centre_eV": -1.17, "lower_mark_eV": -3.7, "upper_mark_eV": -0.4}, "Sb 5s": {"electrons_per_atom": 1.5, "centre_eV": -8.42, "lower_mark_eV": -8.8, "upper_mark_eV": -8.1}, "Sb 5p": {"electrons_per_atom": 3.8, "centre_eV": -1.62, "lower_mark_eV": -2.7, "upper_mark_eV": -0.8}, "As 4s": {"electrons_per_atom": 1.6, "centre_eV": -9.69, "lower_mark_eV": -9.9, "upper_mark_eV": -9.5}, "As 4p": {"electrons_per_atom": 3.9, "centre_eV": -1.68, "lower_mark_eV": -2.6, "upper_mark_eV": -1.0}}, "states_at_the_fermi_level_per_eV_per_atom": 0.07, "mean_states_per_eV_per_atom_in_ranges_from_the_fermi_level": {"−1.5 to 0 eV": 0.84, "−0.3 to 0 eV": 0.09, "0 to 0.3 eV": 0.067, "0 to 1.5 eV": 0.3}, "shares_at_the_fermi_level_percent": {"Sb 5p": 41, "La 5d": 40, "La 4f": 12, "As 4p": 4, "the rest": 2}, "states_at_the_fermi_level_per_eV_per_atom_of_its_element": {"La 5d": 0.056, "La 4f": 0.017, "Sb 5s": 0.0, "Sb 5p": 0.072, "As 4s": 0.0, "As 4p": 0.03}}, "structure": {"cell": {"a": 4.574, "c": 32.286}, "sites": [["La", "2a", 0, 0, 0], ["La", "4e", 0, 0, 0.1999], ["La", "4e", 0, 0, 0.404], ["Sb", "4e", 0, 0, 0.0992], ["Sb", "4e", 0, 0, 0.3014], ["As", "2b", 0, 0, 0.5]], "relaxed_in": "r²SCAN+rVV10", "starting_structure": "a calculated one from the Alexandria database"}, "ground_state": {"method": "r²SCAN+rVV10", "program": "our DFT code", "energy_above_hull_meV_per_atom": 21, "magnetic_order": "none"}, "notes_on_the_results": {"notes": ["Part of La 5d lies far down, among the s bands, which pull its lower mark down to −7.1 eV, and can pull its centre too, which comes out at −2.05 eV, so neither is given as a value.", "Within 1.5 eV of the Fermi level the density of states, per eV and atom and averaged over about 0.1 eV, is highest (2.62) at the lower end of that range. Within 1.5 eV of the Fermi level it is lowest (0.047) at +0.05 eV.", "The remaining notes are on the crystal's structure and ground state.", "The ground state's bands, in r²SCAN+rVV10, touch or overlap only slightly, and that functional can close a real gap."]}, "run_times": {"this_property": ["Our DFT code, r²SCAN+rVV10 single point with density of states (10 atoms, 8×8×8 k-mesh, 15×15×15 k-mesh for the density of states): 72 s on 16 vCPUs (AMD EPYC)."]}}